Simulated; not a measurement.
{"formula": "SrPd5Si2", "space_group": "Immm", "property": "plasma frequency and Fermi velocity", "method": {"name": "r²SCAN", "program": "The DFT code and BoltzTraP2 26.3.1", "known_error": "In our tests on 28 metals, its plasma frequencies missed the measured ones by 13% in the median and were mostly too high, most of all in the magnets Fe and FeSn, at 1.7 and 2.6 times the measured."}, "notes": ["BoltzTraP2 interpolated the bands from 645 irreducible k-points. The sums over the Fermi surface are at 300 K, without spin–orbit coupling. The plasma frequency is Drude's, unscreened. All electrons are taken to have one mean free path λ, which isn't calculated. Correlations that make electrons heavier are left out."], "structure": {"cell": {"a": 3.917, "b": 6.99, "c": 10.057}, "sites": [["Sr", "2a", 0, 0, 0], ["Pd", "2d", 0.5, 0, 0.5], ["Pd", "8l", 0, 0.1957, 0.3436], ["Si", "4j", 0.5, 0, 0.2646]], "relaxed_in": "r²SCAN", "starting_structure": "a calculated one from the Alexandria database"}, "values": {"plasma_frequency_eV": 4.15, "rms_fermi_velocity_1e5_m_per_s": 5.51, "resistivity_times_mean_free_path_1e-16_ohm_m2": 16.8, "lowest_plasma_frequency_eV": 3.16, "highest_plasma_frequency_eV": 5.53, "resistivity_times_mean_free_path_along_best_axis_1e-16_ohm_m2": 10.2, "resistivity_times_mean_free_path_along_worst_axis_1e-16_ohm_m2": 26.2}, "ground_state": {"method": "r²SCAN", "program": "dft", "energy_above_hull_meV_per_atom": 2, "magnetic_order": "none"}, "notes_on_the_results": {"notes": ["The plasma frequency is 5.53 eV along b, 3.32 along a and 3.16 along c, with a root mean square of 4.15. On their own k-mesh, these sums have 0.37 states per eV and atom at the Fermi level.", "The resistivity times λ is 10.2 × 10⁻¹⁶ Ω m² along b, 23.4 along a and 26.2 along c, with a harmonic mean of 16.8."]}, "run_times": {"this_property": ["r²SCAN single point with band energies (8 atoms, 320 k-points, bands at 98 k-points): 21 s on 4 vCPUs (AMD EPYC).", "r²SCAN single point with band energies, 4 runs (8 atoms, 320 k-points): from 11 s (bands at 268 k-points) to 17 s (bands at 320 k-points) on 16 vCPUs (AMD EPYC), summing to 59 s.", "BoltzTraP2, band interpolation and Boltzmann transport, 3 runs (8 atoms, 4 bands): from 4 s (98 irreducible k-points) to 6 s (645 irreducible k-points) on 4 vCPUs (AMD EPYC), summing to 15 s.", "Together these used 18 vCPU-minutes."]}}